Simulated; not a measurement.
{"formula": "In2Ga4Sn", "space_group": "Cmmm", "property": "relaxed structure and formation energy", "method": {"name": "r²SCAN", "program": "dft", "known_error": "On alloys and other crystals with few anions or none in our tests, it missed measured formation enthalpies by 0.05 eV per atom and volumes by 1.5% on average. Its competing phases and elements may have used any of our builds. Put on one zero, their energies agreed within 0.13 meV per atom in nine of ten, but about one magnetic run in fifty ended in another state."}, "notes": ["DFT took every step of the relaxation. No distortion of lower symmetry was looked for, except any that an order of spins or orbitals brings, so the crystal may be unstable against one.", "The values with spin–orbit coupling rest on a further run, with no atom moved. All the others leave it out.", "The hull is built from a list of measured and predicted phases of these elements, in the same method. Most of those were relaxed by a learned potential and then loosely by DFT, which in a few left the potential's cell as it was.", "The states at the Fermi level are averaged over about 0.1 eV.", "A label such as Ga1 counts that element's sites, in the structure's order.", "The formation energy is relative to tetragonal In, α-Ga and grey Sn.", "Our list of phases has no other structure of this formula, so none was compared.", "r²SCAN puts grey tin, the reference for Sn, about 0.1 eV per atom too far below white tin, the metal (against the real difference in Mehl et al., arXiv:2010.07168). So a metal's formation energy can be about 0.1 eV too high for each Sn atom, as our fit to measured intermetallics also finds, with a wide scatter. That changes its energy above the hull only where elemental Sn is a competing phase."], "caution": "Some of these results are doubtful; see the notes after them.", "structure": {"cell": {"a": 3.844, "b": 25.647, "c": 3.122}, "sites": [["In", "4i", 0, 0.2014, 0], ["Ga", "4i", 0, 0.0754, 0], ["Ga", "4j", 0, 0.3707, 0.5], ["Sn", "2c", 0.5, 0, 0.5]], "relaxed_in": "r²SCAN", "before_relaxation": {"source": "a calculated one from the Alexandria database", "space_group": "Cmmm", "cell": {"a": 4.439, "b": 22.555, "c": 3.204}, "sites": [["In", "4i", 0, 0.2015, 0], ["Ga", "4i", 0, 0.0669, 0], ["Ga", "4j", 0, 0.3672, 0.5], ["Sn", "2c", 0.5, 0, 0.5]]}}, "values": {"formation_energy_eV_per_atom": 0.131, "energy_above_hull_meV_per_atom": 131, "cohesive_energy_eV_per_atom": 2.64, "band_gap_eV": 0.0, "states_at_fermi_level_per_eV_per_atom": 0.41, "unenhanced_sommerfeld_coefficient_mJ_per_K2_per_mol_of_atoms": 0.97, "density_g_per_cm3": 6.77, "volume_Å3_per_atom": 21.98, "magnetic_order": "none", "formation_energy_with_spin_orbit_eV_per_atom": 0.133, "band_gap_with_spin_orbit_eV": 0.0, "states_at_fermi_level_with_spin_orbit_per_eV_per_atom": 0.41, "dimensions_of_bonding": 3, "is_polar": false, "nearest_neighbours_Å": {"Ga–Ga": 2.84, "In–Ga": 3.09, "Sn–Sn": 3.12}, "neighbours": {"In": "5 Ga (4 at 3.09 and 1 at 3.23 Å) and 4 In (2 at 3.12 and 2 at 3.15 Å)", "Ga1": "6 Ga (4 at 2.84 and 2 at 3.12 Å), 4 Sn at 3.14 Å and 1 In at 3.23 Å", "Ga2": "6 Ga (4 at 2.84 and 2 at 3.12 Å), 4 In at 3.09 Å and 1 Sn at 3.32 Å", "Sn": "2 Sn at 3.12 Å and 10 Ga (8 at 3.14 and 2 at 3.32 Å) [distorted cuboctahedron]"}, "lowest_mixture_of_other_formulas": [{"formula": "Ga", "share_of_atoms": 0.571}, {"formula": "In", "share_of_atoms": 0.286}, {"formula": "Sn", "share_of_atoms": 0.143}], "energy_above_that_mixture_meV_per_atom": 131}, "notes_on_the_results": {"notes": ["The crystal's relaxation moved far from the starting structure.", "Started from a learned potential's guess instead, DFT relaxes the crystal into another form, which isn't clearly lower.", "No moments survive from a start with parallel spins."]}, "run_times": {"relaxation_and_ground_state": ["The learned potential PET-MAD, first guess at the structure, which DFT may not use (7 atoms): 18 s on 4 vCPUs (AMD EPYC).", "r²SCAN single point, 6 runs (7 atoms): from 8 s (200 k-points, light settings) to 15 s (200 k-points, spin-polarised, light settings) on 4 vCPUs (AMD EPYC), summing to 65 s.", "r²SCAN relaxation, 4 runs (7 atoms): from 13 s (560 k-points, 7 steps) to 33 s (560 k-points, 16 steps) on 16 vCPUs (AMD EPYC), summing to 78 s.", "r²SCAN relaxation, 5 runs (7 atoms): from 12 s (96 k-points, 7 steps) to 29 s (100 k-points, 15 steps) on 4 vCPUs (AMD EPYC), summing to 99 s.", "r²SCAN single point with band energies (7 atoms, 288 k-points, bands at 258 k-points): 10 s on 16 vCPUs (AMD EPYC).", "r²SCAN single point with density of states (7 atoms, 140 k-points, 1,120-point k-mesh for the density of states): 20 s on 4 vCPUs (AMD EPYC).", "r²SCAN+SOC single point with density of states (7 atoms, 140 k-points, 1,120-point k-mesh for the density of states): 19 s on 16 vCPUs (AMD EPYC).", "Together these used 42 vCPU-minutes."]}}